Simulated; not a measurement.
{"formula": "Ba(ClO3)2", "space_group": "Fdd2", "property": "electric field gradients and quadrupole couplings", "method": {"name": "r²SCAN", "program": "dft", "known_error": "In our tests on 74 crystals, 83 quadrupole couplings of various elements lay typically 10% from the measured ones, and within 25% four times in five, though small ones can be far off."}, "notes": ["The gradients are for atoms at rest. Vzz is the tensor's principal value of largest size. A coupling is the size of eQVzz/h, for the isotope's tabulated quadrupole moment Q (Stone, IAEA, INDC(NDS)-0833, 2021). A site's number counts its element's sites in the structure's order.", "The remaining notes are on the crystal's structure and ground state.", "The gap in r²SCAN is typically 20 to 30% too narrow, by our tests."], "structure": {"cell": {"a": 11.821, "b": 13.448, "c": 7.692}, "sites": [["Ba", "8a", 0, 0, 0], ["Cl", "16b", 0.0504, 0.2304, 0.6898], ["O", "16b", 0.0224, 0.3575, 0.2329], ["O", "16b", 0.0331, 0.1922, 0.1303], ["O", "16b", 0.1194, 0.2032, 0.5374]], "relaxed_in": "r²SCAN", "starting_structure": "a calculated one from the Materials Project"}, "values": {"sites": {"Ba": {"Vzz_1e21_V_per_m2": -3.05, "asymmetry": 0.38, "isotope": "137Ba", "quadrupole_coupling_size_MHz": 17.4, "highest_NQR_line_MHz": 8.91}, "Cl": {"Vzz_1e21_V_per_m2": -28.8, "asymmetry": 0.03, "Vzz_axis": "at 67° to its shortest bond (to O)", "isotope": "35Cl", "quadrupole_coupling_size_MHz": 57.0, "highest_NQR_line_MHz": 28.5}, "O1": {"Vzz_1e21_V_per_m2": 18.8, "asymmetry": 0.11, "isotope": "17O", "quadrupole_coupling_size_MHz": 11.7, "highest_NQR_line_MHz": 3.49}, "O2": {"Vzz_1e21_V_per_m2": 18.9, "asymmetry": 0.11, "isotope": "17O", "quadrupole_coupling_size_MHz": 11.7, "highest_NQR_line_MHz": 3.51}, "O3": {"Vzz_1e21_V_per_m2": 18.4, "asymmetry": 0.18, "isotope": "17O", "quadrupole_coupling_size_MHz": 11.4, "highest_NQR_line_MHz": 3.39}}}, "ground_state": {"method": "r²SCAN", "program": "dft", "energy_above_hull_meV_per_atom": 131, "magnetic_order": "none"}, "notes_on_the_results": {"notes": ["Among the atoms of Cl, Vzz lies along 4 different directions.", "By Löwdin's projections, Cl's p orbital along the axis of Vzz holds 1.48 electrons, and the two across it 0.96 each on average. These counts move charge from anions to cations, so they compare only between sites with like neighbours, and to about 0.03 electron. In our tests such counts followed large changes of a gradient, but not always those of about 10%."]}, "run_times": {"this_property": ["r²SCAN single point with electric field gradients (18 atoms, 189 k-points): 10 s on 16 vCPUs (AMD EPYC).", "r²SCAN single point (18 atoms, 189 k-points): 15 s on 16 vCPUs (AMD EPYC).", "Together these used 6.7 vCPU-minutes."]}}